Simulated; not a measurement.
{"formula": "Cd2BeO3", "space_group": "Cmc2_1", "property": "point defect", "of": {"defect": "Li on Cd's site"}, "method": {"name": "HSE06 supercell at one k-point, with the atoms held where r²SCAN left them after a search in PBEsol, and corrected for its size", "program": "VASP 6.6.1, with our DFT code for the band gap and the permittivities, and pydefect 0.10.1 for the correction", "known_error": "Only two deep acceptors' levels were checked, which were 0.06 and 0.13 eV deeper than measured; it binds localised holes less deeply than our study in r²SCAN, by up to 2 eV in the widest gaps."}, "notes": ["Charges from +1 to −1 were calculated, in a supercell of 72 atoms whose images lie 9.9 Å apart. There, at one mean-value k-point, away from Γ, VASP relaxed nine defect structures with PBEsol, and then, with r²SCAN, the best at each charge that the defect held. A relaxation stops, often at its first step in the second functional, once it is predicted to gain under 4 meV more in the first or 8 meV in the second, and that gain is counted. One that runs out of steps may have up to 50 meV left. The size correction (after Kumagai and Oba) uses a static permittivity of 9.6 to 14.1 by axis.", "This Li has no valence electron left to give once the defect's charge is −1, so at +1 the further holes are on the host's atoms. Only the nearest neighbours are listed, so longer bonds may be left out.", "The remaining notes are on the crystal's structure and ground state.", "The gap of an oxide of Zn, Cd, In or tetravalent Sn in r²SCAN is often half the real one."], "caution": "Some of these results are doubtful; see the notes after them.", "values": {"host_band_gap_eV": 2.15, "stable_charges": [1, -1], "further_charges_may_be_stable": true, "transition_levels": [{"charges": "+1/-1", "above_valence_band_eV": 0.49, "below_conduction_band_eV": 1.65}]}, "structure": {"cell": {"a": 10.066, "b": 5.78, "c": 4.972}, "sites": [["Cd", "8b", 0.1554, 0.186, 0], ["Be", "4a", 0, 0.3484, 0.4795], ["O", "4a", 0, 0.4127, 0.1562], ["O", "8b", 0.1367, 0.1936, 0.5453]], "relaxed_in": "r²SCAN", "starting_structure": "a calculated one from the Alexandria database"}, "ground_state": {"method": "r²SCAN", "program": "our DFT code", "energy_above_hull_meV_per_atom": 82, "magnetic_order": "none"}, "notes_on_the_results": {"notes": ["VASP then ran HSE06 on three of the defect's structures and on the perfect cell, with the atoms held. Those are the states that were stable in r²SCAN or might become so, and the hybrid hasn't tested any other charge. The valence-band top is the perfect cell's highest level, moved by r²SCAN's step from its k-point to the true top, and the gap of 2.1 eV is HSE06's by our DFT code.", "As the Fermi level rises through the gap, the defect's charge goes from +1 to −1. (+1/−1) lies 0.49 eV above the valence-band top and 1.65 eV below the conduction-band bottom. It takes more than one electron at once, but there the charge 0 lies 0.05 eV higher, so near that a negative U isn't shown.", "Counting from the valence-band top, the study from r²SCAN's energies, in the same gap, has (+1/0) unsettled at 0.13 eV; (0/−1) at 0.71 eV. That study's energy at a charge of 0 isn't plain r²SCAN's, whose self-interaction tends to spread a carrier. The trapped hole's energy is taken from its orbital, as calculated in the same structure without that carrier.", "At a charge of −1, it has 4 O at 2.07 to 2.16 Å, where Cd had 4 O at 2.18 to 2.27 Å. At a charge of +1, it has 4 O at 1.98 to 2.07 Å, where Cd had 4 O at 2.18 to 2.27 Å, and lies 0.4 Å off the site, and one O atom has moved 0.9 Å towards the defect's site, and two O have formed a bond of 1.54 Å.", "At a charge of +1, HSE06 leaves a force of 0.9 eV/Å, net of any in the perfect cell, on an atom, so that state might gain up to some tenths of an eV by relaxing. With self-interaction taken out, the study in r²SCAN traps a hole 0.71 eV from the valence-band top, at a charge of 0. Methods can differ by half an eV or more on such a carrier, even on one structure."]}, "run_times": {"this_property": ["Our DFT code, r²SCAN single point (12 atoms, 72 k-points): 12 s on 4 vCPUs (Intel Xeon Platinum 8259CL).", "Our DFT code, HSE06 single point with band energies (12 atoms, 150 k-points, bands at 3 k-points): 47 s on 16 vCPUs (AMD EPYC).", "Our DFT code, r²SCAN single point with band energies (12 atoms, 150 k-points, bands at 4 k-points): 7 s on 4 vCPUs (AMD EPYC 9R45).", "Our DFT code, r²SCAN DFPT Γ-point phonons, permittivity and Born charges with their ground state (12 atoms, 160 k-points, further k-points of its own for the field's response): 1.7 min on 16 vCPUs (AMD EPYC).", "pydefect, finite-size charge corrections, 18 runs: 2 to 5 s each on 4 vCPUs, summing to 59 s.", "Its runs, timed or not, include those on the perfect crystal, and the semilocal search for the defect's structures."]}}